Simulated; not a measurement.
{"formula": "CaCu4P3", "space_group": "P4/mmm", "property": "electric field gradients and quadrupole couplings", "method": {"name": "r²SCAN", "program": "dft", "known_error": "In our tests on 74 crystals, 83 quadrupole couplings of various elements lay typically 10% from the measured ones, and within 25% four times in five, though small ones can be far off."}, "notes": ["The gradients are for atoms at rest. Vzz is the tensor's principal value of largest size. A coupling is the size of eQVzz/h, for the isotope's tabulated quadrupole moment Q (Stone, IAEA, INDC(NDS)-0833, 2021). A site's number counts its element's sites in the structure's order."], "caution": "Some of these results are doubtful; see the notes after them.", "structure": {"cell": {"a": 3.976, "c": 7.422}, "sites": [["Ca", "1a", 0, 0, 0], ["Cu", "4i", 0, 0.5, 0.3221], ["P", "1b", 0, 0, 0.5], ["P", "2h", 0.5, 0.5, 0.1511]], "relaxed_in": "r²SCAN", "starting_structure": "a calculated one from the Alexandria database"}, "values": {"sites": {"Ca": {"Vzz_1e21_V_per_m2": -0.21, "asymmetry": 0.0, "isotope": "43Ca", "quadrupole_coupling_size_MHz": 0.211, "highest_NQR_line_MHz": 0.045}, "Cu": {"Vzz_1e21_V_per_m2": 1.06, "asymmetry": 0.98, "isotope": "63Cu", "quadrupole_coupling_size_MHz": 5.66, "highest_NQR_line_MHz": 3.26}, "P1": {"Vzz_1e21_V_per_m2": null}, "P2": {"Vzz_1e21_V_per_m2": 7.81, "asymmetry": 0.0}}}, "ground_state": {"method": "r²SCAN", "program": "dft", "energy_above_hull_meV_per_atom": 0, "magnetic_order": "none"}, "notes_on_the_results": {"notes": ["In 10²¹ V/m², Vzz comes out as +0.04 (asymmetry 0.00) at P1. That isn't given as a value, since it changes much with the k-points.", "By Löwdin's projections, Cu's d orbitals hold 9.74 electrons, and dxy + dx²−y² − (dxz + dyz)/2 − dz² is −0.01, with z along the axis of Vzz. These counts move charge from anions to cations, so they compare only between sites with like neighbours, and to about 0.03 electron. A positive imbalance makes Vzz more positive, but uneven p orbitals, which aren't counted, often outweigh it.", "At Ca and P2, a coarser mesh of k-points may change the gradient by up to a quarter, or by 0.04 × 10²¹ V/m² where it is small.", "Where the asymmetry is near 1, Vzz's sign and axis say little."]}, "run_times": {"this_property": ["r²SCAN single point with electric field gradients (8 atoms, 3,388 k-points): 14 s on 16 vCPUs (AMD EPYC).", "r²SCAN single point with electric field gradients (8 atoms, 1,536 k-points): 23 s on 4 vCPUs (AMD EPYC).", "r²SCAN single point (8 atoms, 810 k-points): 25 s on 4 vCPUs (AMD EPYC).", "Together these used 6.9 vCPU-minutes."]}}